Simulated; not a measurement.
{"material": "amorphous Hf₅₇Ti₂₃La₂₀ oxide", "nominal_atomic_percent": {"Hf": 19.66, "La": 6.9, "O": 65.52, "Ti": 7.93}, "how_its_cells_were_made": "The learned potential PET-MAD-S 1.6 cooled 6 melts of about 101 atoms (starting temperature 4000 to 4300 K) at 88 to 95 K/ps, with its pressure corrected to DFT's, to 45% of their starting temperature, and then to 300 K in a few ps. VASP, in r²SCAN+rVV10 without spin, then relaxed each glass's atoms and volume at 0 K. Springs kept the hot anions from pairing. So fast a quench leaves more disorder than a real glass has, and the composition may really crystallise or unmix.", "cell": "Number 3 of 6. One cell's values scatter about the glass's.", "atoms_in_the_cell": {"Hf": 20, "La": 6, "O": 65, "Ti": 8}, "structure": {"method": "A learned potential's quench, last relaxed in r²SCAN+rVV10 by our DFT code.", "cubic_cell_side_angstrom": 10.74, "positions_angstrom": {"Hf": [[10.41, 7.57, 2.3], [3.96, 10.55, 10.19], [6.16, 9.43, 1.76], [4.66, 0.9, 6.69], [2.06, 5.3, 10.22], [1.53, 4.77, 2.66], [0.63, 8.71, 9.41], [2.79, 7.94, 1.18], [7.01, 10.21, 9.18], [4.57, 4.71, 6.02], [8.47, 7.24, 10.08], [3.56, 9.58, 4.4], [4.74, 6.07, 3.05], [9.39, 10.29, 0.86], [7.28, 7.22, 4.59], [7.09, 1.89, 0.91], [7.56, 2.28, 7.19], [1.34, 1.9, 0.87], [5.23, 4.9, 10.72], [0.12, 0.8, 7.98]], "La": [[8.53, 0.03, 4.44], [4.34, 1.97, 2.69], [9.62, 4.89, 5.16], [9.64, 3.5, 9.8], [3.89, 7.68, 7.98], [1.33, 1.86, 4.8]], "O": [[6.7, 4.03, 6.33], [10.51, 10.5, 9.76], [8.47, 10.31, 7.6], [6.99, 5.84, 9.75], [1.06, 3.89, 0.65], [10.11, 8.35, 0.25], [3.02, 5.76, 6.72], [6.31, 7.8, 2.9], [5.47, 6.31, 4.95], [0.96, 4.15, 4.61], [5.11, 9.55, 8.84], [7.62, 9.06, 0.17], [1.45, 2.07, 7.08], [2.52, 9.08, 10.03], [2.07, 2.7, 2.66], [6.31, 1.48, 5.61], [3.95, 2.96, 6.93], [5.37, 5.74, 7.7], [7.33, 8.24, 8.53], [5.79, 0.35, 0.21], [4.4, 9.68, 6.2], [1.12, 9.67, 7.62], [8.59, 2.51, 5.22], [6.25, 1.05, 8.09], [0.97, 6.63, 3.64], [9.03, 6.84, 3.78], [4.54, 8.95, 0.74], [1.34, 6.43, 1.1], [9.41, 2.1, 7.92], [3.83, 6.46, 10.25], [8.19, 3.62, 0.93], [1.63, 10.14, 4.33], [3.57, 1.01, 4.89], [1.31, 8.92, 1.83], [4.95, 10.37, 3.1], [1.54, 6.9, 8.93], [9.89, 8.64, 5.68], [7.56, 4.77, 3.82], [3.51, 1.04, 8.56], [7.36, 9.02, 5.45], [0.4, 6.26, 6.36], [5.44, 3.0, 0.62], [3.15, 5.3, 4.21], [10.43, 1.15, 1.56], [8.26, 0.94, 10.3], [6.78, 2.19, 2.93], [8.64, 6.67, 1.3], [3.04, 0.89, 0.89], [9.8, 7.75, 8.35], [6.1, 5.5, 1.64], [9.55, 9.34, 2.71], [9.21, 4.87, 7.65], [10.1, 4.73, 2.54], [1.15, 1.91, 9.56], [3.46, 3.88, 9.66], [1.08, 4.4, 8.61], [7.25, 3.55, 8.74], [3.64, 7.8, 3.04], [9.96, 5.79, 9.93], [7.69, 0.14, 2.04], [7.85, 6.62, 6.49], [3.5, 5.05, 1.64], [10.55, 0.37, 5.89], [2.34, 8.11, 5.65], [5.07, 3.68, 4.25]], "Ti": [[8.37, 5.06, 2.11], [10.73, 5.88, 8.13], [8.44, 8.52, 7.04], [7.14, 5.24, 7.86], [1.92, 6.33, 5.29], [2.65, 2.73, 8.39], [6.86, 3.12, 4.45], [0.74, 9.37, 5.8]]}}, "density": {"method": "The volume that VASP's r²SCAN+rVV10 gave after the learned potential's quench.", "known_error": "It was 4% from the measured density (root mean square) in 45 oxide glasses and dense films.", "g_per_cm3": 7.81}, "thermal_conductivity": {"method": "Calculated by the harmonic theory of Allen and Feldman, in r²SCAN+rVV10 without spin, by our plane-wave PAW DFT code. That relaxed the cell's atoms again at its volume, to 0.003 eV/Å, and found its force constants by perturbation theory, at 500 eV and Γ. They were interpolated to 4×4×4 wavevectors, with the long-ranged forces of the Born charges. A mode's diffusivity sums its couplings to the others by the heat flux, and we gave that sum's delta function a Gaussian's standard deviation of 1.1 meV, which is four spacings of the lower half of the modes. The modes have Bose–Einstein statistics, and the structure is frozen at every temperature. Anharmonicity, the long free paths of sound waves, any electrons' heat and a film's interfaces are left out.", "known_error": "It usually reads low, and it failed its check on films. For about 55 bulk oxide glasses at room temperature, it gave a median 0.8 of the measured value, and 0.65 to 1.1 for eight in ten. About a quarter of those were measured as diffusivities, which we multiplied by our own heat capacities. For 19 oxide and nitride films the median was 0.8 too, but that range was 0.5 to 1.6, and it predicted the changes between one laboratory's films no better than assuming none. In–Zn and In–Ga–Zn oxides read 0.45 to 0.75, and no oxide of Hf or Zr could be checked. Other temperatures are nearly unchecked, and the cold values can be much lower still, as Si₃N₄'s was at 100 K.", "cautions": ["Some of these results are doubtful; see the notes after them."], "at_300_k_w_per_m_k": 0.844, "along_x_y_and_z_at_300_k_w_per_m_k": [0.836, 0.869, 0.826], "by_temperature_w_per_m_k": {"100 K": 0.41, "150 K": 0.573, "200 K": 0.695, "250 K": 0.782, "300 K": 0.844, "400 K": 0.92, "500 K": 0.962, "600 K": 0.987}, "notes_on_the_results": {"cautions": ["In this cell, some interpolated modes away from Γ are imaginary, and are left out.", "In this cell, halving or doubling the Gaussian changes the value at 100 K by 12%."]}}, "dielectric_response": {"method": "Perturbation theory in r²SCAN+rVV10 by our DFT code, on a shifted 2×2×2 mesh, with the ions' part from the harmonic modes at Γ. One soft mode can dominate that part in a cell.", "known_error": "These weren't themselves checked against measurements. In 356 oxide cells both constants were a median 2% above those of a method in VASP, whose static constant erred by about 25% against measured oxides. That one was 1.6 to 1.8 times too high for five of nine films with much La or Zr, and only 0.4 to 0.6 of the four highest measured constants, those of Nb₂O₅, SrTa₂O₆, LaLuO₃ and a bismuth borate.", "electronic_dielectric_constant": 4.66, "static_dielectric_constant": 27.0, "mean_born_charges_e": {"Hf": 5.04, "La": 4.3, "O": -2.57, "Ti": 5.06}}, "run_times": ["r²SCAN+rVV10 relaxation, perturbation theory with a field and Allen–Feldman sums in our DFT code (99 atoms): 721 s on 16 vCPUs (AMD EPYC)."]}